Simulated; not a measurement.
{"formula": "ScPO4", "space_group": "I4_1/amd", "property": "the optical frequencies, with the atoms that move in each", "method": {"name": "lattice dynamics at Γ, starting from the crystal as relaxed in HSEsol", "program": "our DFT code", "run_in": "HSEsol", "as_run": ["Our DFT code calculated the vibrations at Γ by perturbation theory in HSEsol, for the relaxed crystal. The force constants come from a coarser k-mesh than usual, and are corrected by the change that r²SCAN shows between the two."], "in_general": "The harmonic frequencies at the zone centre of the primitive cell are calculated in the ground state's own method and magnetic order, for a metal or an insulator. They leave out the longitudinal shift, anharmonicity and the rest of the zone, so they can't show that a crystal is stable. Against 15 or more crystals' measurements, r²SCAN's and HSE06's highest frequency was typically 2 or 3% off, more if soft. Our DFT code gives the force constants, or VASP the forces on displaced atoms, from which our own scripts take them. The scripts impose the crystal's symmetry and the acoustic sum rule, and find the modes."}, "notes": ["Our DFT code calculated the vibrations at Γ by perturbation theory in HSEsol, for the relaxed crystal. The force constants come from a coarser k-mesh than usual, and are corrected by the change that r²SCAN shows between the two."], "structure": {"origin_choice": 2, "cell": {"a": 6.541, "c": 5.746}, "sites": [["Sc", "4a", 0, 0.75, 0.125], ["P", "4b", 0, 0.25, 0.375], ["O", "16h", 0, 0.0695, 0.2059]], "relaxed_in": "HSEsol", "starting_structure": "a measured one from the Crystallography Open Database"}, "values": {"lowest_optical_vibration_at_Γ_in_cm⁻¹": 127, "highest_vibration_at_Γ_without_the_longitudinal_shift_in_cm⁻¹": 1116}, "notes_on_the_results": {"notes": ["Optical vibrations at Γ in cm⁻¹, each with the element that has the largest share of its kinetic energy: 127 (100% O), 187 (×2, 87% O), 236 (×2, 48% Sc), 249 (85% Sc), 264 (100% O), 283 (×2, 64% Sc), 324 (100% O), 334 (60% Sc), 335 (×2, 46% Sc), 351 (62% O), 358 (×2, 96% O), 437 (100% O), 479 (100% O), 508 (×2, 69% O), 572 (100% O), 596 (×2, 75% O), 652 (59% O), 674 (70% O), 1021 (×2, 60% O), 1027 (100% O), 1049 (100% O), 1069 (×2, 61% O), 1108 (56% O), 1116 (62% O). In a polar crystal these are the transverse frequencies.", "Each element's frequency in cm⁻¹, if one of its atoms moved in every primitive cell, all in step, with the other atoms held, as a root mean square over sites and directions: Sc 287, P 755 and O 621. The root mean square of all the frequencies at Γ, with the three acoustic ones as zero, is 605 cm⁻¹."]}, "run_times": {"this_calculation": ["Our DFT code, HSEsol DFPT Γ-point phonons with their ground state (12 atoms, 4×4×4 k-mesh): 4.4 min on 16 vCPUs (Intel Xeon).", "Our DFT code, r²SCAN DFPT Γ-point phonons with their ground state, 2 runs (12 atoms): 13 s (72 k-points) and 32 s (4×4×4 k-mesh) on 16 vCPUs (Intel Xeon).", "Together these used 83 vCPU-minutes."]}}